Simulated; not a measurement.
{"series": "Selective deposition: Ru(EtCp)(dmpd) [(2,4-dimethylpentadienyl)(ethylcyclopentadienyl)ruthenium], with no inhibitor, on two surfaces. The first is bare Ru(0001), and the second is each member in turn", "what_changes": "the second surface", "about": "These values are gathered from the members' own records, and the series may have further members that aren't given here. A pair of members is compared in the methods that have both. The methods disagree on it if two put it in opposite orders, each by more than any stated margin, and it's otherwise too close to tell if one is within that margin. Signs are counted likewise. A percentage is null where the mean size is within the margin. Agreement between methods doesn't show that they're right.", "quantities": [{"quantity": "log₁₀ of the precursor's uptake on the first surface over that on the second, at 250 °C", "methods_and_checks": ["Plane-wave PAW DFT, on periodic slabs. Learned potentials quenched any glass and proposed the poses and paths, and r²SCAN+rVV10 refined the lowest, so it gives the structures, bond lengths and charges. The other functionals' energies are single points on those structures, with hybrids only where the slab has a gap. A lower pose or path may exist, and only a few sorts of first reaction were searched. Rates are by transition-state theory, with the precursor at 10 Pa, and some vibrations only estimated. They can't exceed the collisions, so methods that reach that limit agree whatever their barriers. The precursor's uptake is how often an empty site gains it for at least a second. Where the bound molecule stays that long, every collision is assumed to count, less any that a calculated saddle before that state turns back. Otherwise it's the collisions times the chance of its likeliest reaction that leaves its central atom there. It has a range where a product can fall back or carry that atom off, or where the whole molecule, if it ignored its neighbours, would fill most sites but leaves within a second, as the further step that uses that state up takes a second or no time. Where r²SCAN+rVV10 has a by-product leave within that second, its calculated exit is the further step, and gives no range. A method that gives a member such a range has no value for it, so the tallies leave it out, and can overstate the agreement. An H that splits off on a metal is assumed not to return. rev-vdW-DF2 and optB88-vdW are close kin, so their agreement shows little. A star marks what is bound to the surface, and ·H a molecule or ligand that has taken up a hydrogen. This method's transition states missed our check against measurements: r²SCAN+rVV10 put 18 of 19, mostly of small molecules on silicon and metals, lower against the gas than experiments do, and was off by 0.38 eV on average (76% of their mean size, or 3.7 decades in a rate at 250 °C), and rev-vdW-DF2 by 0.30 eV (59%). A second check judged r²SCAN+rVV10's mean errors by pass marks that we fixed beforehand. Its measurements are mostly of small molecules, and its desorptions mostly of weakly bound ones, near 200 K. The 55 free-energy barriers to desorption from metals were 22% off, mostly too high, which passes, but is no better than guessing one value for all (rev-vdW-DF2 was 30% off, mostly too low, and misses). Without Au and Ag r²SCAN+rVV10's error is 32%, which would miss. The 31 on bare oxides and graphite were 18% off, which passes (rev-vdW-DF2 was 29% off, and misses). The 20 prefactors of desorption were 1.5 decades off, mostly too high, which only just passes, but is no better than guessing one value for all. The 16 free-energy barriers to a first reaction on metals were 26% off, mostly too low, which misses (rev-vdW-DF2 was 26% off, mostly too low, and misses). The 14 free-energy barriers to a layer's decomposition on metals were 51% off, mostly too high, which misses, and is no better than guessing one value for all (rev-vdW-DF2 was 50% off, and misses). The worst was four times too high, in a perfect layer that left its fragments no free site, and 3 more layers gave no value. The 10 chances that a precursor reacts at a collision were 4.2 decades off, too high in 8, which misses, and is no better than guessing one value for all (rev-vdW-DF2 was 4.0 decades off, too high in 8, and misses). About half of those references are our estimates from the dose that saturates a face, whereas the calculation is for its best site. The 12 chances that H₂ or CH₄ reacts at a collision with a metal were 1.6 decades off, too high in 12, which passes (rev-vdW-DF2 was 1.0 decades off, too high in 10, and passes). The 43 full layers' densities were 27% off, which misses. On metals the outcome was right for 42 of 43 molecules that react on heating, and 18 of 27 that leave whole, which misses. Another 5 of its slowest cases hadn't ended. No rate was checked for a precursor of Mo, Ru or Hf, on a native oxide, or for any precursor on a layer. Such calculations failed our test of whether they predict a measured selectivity. A kinetic rule, which we fixed beforehand, turned their energies into a call of growth on one surface, on the other, or with no selectivity. It was right for 22 of 50 published cases (44%), where always saying “no selectivity” is right for 25. Of the 25 selective cases it got 6 and had 3 backwards, and it called 9 of the other 25 selective. Where all the functionals agreed it was right for 19 of 38. On 24 further cases it got 11, as does that same guess. This tests the slabs, the energies and that rule together, and says nothing of any one energy's accuracy. The simpler comparisons of rates that are given here weren't tested themselves, and neither they nor the methods' agreement should be read as a forecast of whether or where a film grows. Each surface is one small, ideal patch, which is taken to stay as it is. A rate is that of the most reactive site that was found, however scarce, so a face with few such sites can seem as reactive as one with many. Steps, grain boundaries, dirt, later reactions, the precursor's decomposition in the gas and the growth of nuclei are left out, so a ratio of first steps' rates isn't a film's selectivity."], "members": [{"member": "AlN(0001), with NH₂ on three in four of the top Al atoms and NH₃ on the rest", "note": "By r²SCAN+rVV10, on Ru(0001) the precursor binds by 3.2 eV and stays, and is assumed to be taken up at every collision, which is an upper limit, as any barrier on its way in is left out. On Ru(0001) its bound state already has a bond far longer than in the gas, and so is partly reacted. On AlN the precursor is taken up by reacting (N–H* + Ru(EtCp)(dmpd) → N–Ru(EtCp)* + Hdmpd), at under 10^-10 s⁻¹. On AlN part of that reaction's way has no calculated top, so the rate may be too high. Its calculated uptake is at least tenfold faster on Ru(0001) by all 3 methods. Its binding on Ru(0001) has these doubts. The bound molecule comes within 2.5 Å of its periodic image, so its energy includes that contact. The bound molecule has a bond far longer than in the gas (Ru–C, by 100%), so it's only loosely called whole. Its binding, and the barriers that count from it, are those of a molecule that has already opened or partly come apart. Its binding on AlN has these doubts. The bound molecule comes within 2.6 Å of its periodic image, so its energy includes that contact. Its reaction on AlN has these doubts. A stretch of its way has no located saddle, and a higher one may lie there. On its path the molecule comes near its periodic image, so the values include that contact.", "r²SCAN+rVV10": 24.7, "rev-vdW-DF2": 24.9, "optB88-vdW": 21.2}, {"member": "amorphous Al₂O₃ with 7.2 OH per nm²", "note": "By r²SCAN+rVV10, on Ru(0001) the precursor binds by 3.2 eV and stays, and is assumed to be taken up at every collision, which is an upper limit, as any barrier on its way in is left out. On Ru(0001) its bound state already has a bond far longer than in the gas, and so is partly reacted. On Al₂O₃ the precursor is taken up by reacting (O–H* + Ru(EtCp)(dmpd) → O–Ru(EtCp)* + Hdmpd), at about 10^-4 s⁻¹. Its calculated uptake is at least tenfold faster on Ru(0001) by all 3 methods. Its binding on Ru(0001) has these doubts. The bound molecule comes within 2.5 Å of its periodic image, so its energy includes that contact. The bound molecule has a bond far longer than in the gas (Ru–C, by 100%), so it's only loosely called whole. Its binding, and the barriers that count from it, are those of a molecule that has already opened or partly come apart. Its reaction on Al₂O₃ has these doubts. On its path the molecule comes near its periodic image, so the values include that contact.", "r²SCAN+rVV10": 7.9, "rev-vdW-DF2": 9.2, "optB88-vdW": 5.4}, {"member": "amorphous HfO₂ with 6.7 OH per nm²", "note": "By r²SCAN+rVV10, on Ru(0001) the precursor binds by 3.2 eV and stays, and is assumed to be taken up at every collision, which is an upper limit, as any barrier on its way in is left out. On Ru(0001) its bound state already has a bond far longer than in the gas, and so is partly reacted. On HfO₂ the precursor is taken up by reacting (O–H* + Ru(EtCp)(dmpd) → O–Ru(EtCp)* + Hdmpd), at about 10^-2 s⁻¹. Its calculated uptake is at least tenfold faster on Ru(0001) by all 3 methods. Its binding on Ru(0001) has these doubts. The bound molecule comes within 2.5 Å of its periodic image, so its energy includes that contact. The bound molecule has a bond far longer than in the gas (Ru–C, by 100%), so it's only loosely called whole. Its binding, and the barriers that count from it, are those of a molecule that has already opened or partly come apart.", "r²SCAN+rVV10": 6.2, "rev-vdW-DF2": 8.3, "optB88-vdW": 4.3}, {"member": "amorphous SiO₂ with 4.1 OH per nm²", "note": "By r²SCAN+rVV10, on Ru(0001) the precursor binds by 3.2 eV and stays, and is assumed to be taken up at every collision, which is an upper limit, as any barrier on its way in is left out. On Ru(0001) its bound state already has a bond far longer than in the gas, and so is partly reacted. On SiO₂ the precursor is taken up by reacting (O–H* + Ru(EtCp)(dmpd) → O–Ru(EtCp)* + Hdmpd), at very roughly 10^-3 s⁻¹. On SiO₂ the top is approximate, so the rate is rough. Its calculated uptake is at least tenfold faster on Ru(0001) by all 3 methods. Its binding on Ru(0001) has these doubts. The bound molecule comes within 2.5 Å of its periodic image, so its energy includes that contact. The bound molecule has a bond far longer than in the gas (Ru–C, by 100%), so it's only loosely called whole. Its binding, and the barriers that count from it, are those of a molecule that has already opened or partly come apart. Its reaction on SiO₂ has these doubts. Its top is the highest structure on the lowest way through all that DFT's search calculated, and may be no true saddle.", "r²SCAN+rVV10": 7.1, "rev-vdW-DF2": 8.1, "optB88-vdW": 4.3}, {"member": "amorphous Ta₂O₅ with 4.7 OH per nm²", "note": "By r²SCAN+rVV10, on Ru(0001) the precursor binds by 3.2 eV and stays, and is assumed to be taken up at every collision, which is an upper limit, as any barrier on its way in is left out. On Ru(0001) its bound state already has a bond far longer than in the gas, and so is partly reacted. On Ta₂O₅ the precursor is taken up by reacting (O–H* + Ru(EtCp)(dmpd) → O–Ru(EtCp)* + Hdmpd (one of its paths)), at about 10^-4 s⁻¹. On Ta₂O₅ that reaction may have an easier way than the one that is given, so the rate may be too low. Its calculated uptake is at least tenfold faster on Ru(0001) by all 3 methods. Its binding on Ru(0001) has these doubts. The bound molecule comes within 2.5 Å of its periodic image, so its energy includes that contact. The bound molecule has a bond far longer than in the gas (Ru–C, by 100%), so it's only loosely called whole. Its binding, and the barriers that count from it, are those of a molecule that has already opened or partly come apart. Its reaction on Ta₂O₅ has these doubts. Another proposed path, which might be lower, came to nothing in DFT. Its saddle is very loose, or another motion's. Its rate has the by-product leave before the product takes its settled form. If the two go together, the reaction may last more readily than its rate says, by up to 7.8 decades in r²SCAN+rVV10 at 250 °C.", "r²SCAN+rVV10": 8.2, "rev-vdW-DF2": 9.3, "optB88-vdW": 5.9}, {"member": "amorphous TiO₂ with 4.1 OH per nm²", "note": "By r²SCAN+rVV10, on Ru(0001) the precursor binds by 3.2 eV and stays, and is assumed to be taken up at every collision, which is an upper limit, as any barrier on its way in is left out. On Ru(0001) its bound state already has a bond far longer than in the gas, and so is partly reacted. On TiO₂ the precursor is taken up by reacting (O–H* + Ru(EtCp)(dmpd) → O–Ru(EtCp)* + Hdmpd), at about 10^2 s⁻¹. On TiO₂ part of that reaction's way has no calculated top, so the rate may be too high. On TiO₂ that reaction may have an easier way than the one that is given, so the rate may be too low. Its calculated uptake is at least tenfold faster on Ru(0001) by r²SCAN+rVV10 and rev-vdW-DF2, but within tenfold on the two by optB88-vdW. It's over 1 s⁻¹ on both by all 3 methods. Its binding on Ru(0001) has these doubts. The bound molecule comes within 2.5 Å of its periodic image, so its energy includes that contact. The bound molecule has a bond far longer than in the gas (Ru–C, by 100%), so it's only loosely called whole. Its binding, and the barriers that count from it, are those of a molecule that has already opened or partly come apart. Its reaction on TiO₂ has these doubts. Another proposed path, which might be lower, came to nothing in DFT. Its rate, and any one energy for its whole equation, let the by-product leave as the product takes its settled form, which has more bonds to the face. No barrier to that was searched for, so the rate is an upper limit.", "r²SCAN+rVV10": 1.7, "rev-vdW-DF2": 3.1, "optB88-vdW": 0.1}, {"member": "hydroxylated monoclinic ZrO₂(-111), with 4.5 bridging OH per nm²", "note": "By r²SCAN+rVV10, on Ru(0001) the precursor binds by 3.2 eV and stays, and is assumed to be taken up at every collision, which is an upper limit, as any barrier on its way in is left out. On Ru(0001) its bound state already has a bond far longer than in the gas, and so is partly reacted. On ZrO₂ the precursor is taken up by reacting (O–H* + Ru(EtCp)(dmpd) → O–Ru(EtCp)* + Hdmpd), at about 10^-5 s⁻¹. Its calculated uptake is at least tenfold faster on Ru(0001) by all 3 methods. Its binding on Ru(0001) has these doubts. The bound molecule comes within 2.5 Å of its periodic image, so its energy includes that contact. The bound molecule has a bond far longer than in the gas (Ru–C, by 100%), so it's only loosely called whole. Its binding, and the barriers that count from it, are those of a molecule that has already opened or partly come apart.", "r²SCAN+rVV10": 8.9, "rev-vdW-DF2": 10.1, "optB88-vdW": 7.2}, {"member": "methylated amorphous SiO₂ (a model of SiOCH), with 2.8 Si–CH₃ and 1.4 OH per nm²", "note": "By r²SCAN+rVV10, on Ru(0001) the precursor binds by 3.2 eV and stays, and is assumed to be taken up at every collision, which is an upper limit, as any barrier on its way in is left out. On Ru(0001) its bound state already has a bond far longer than in the gas, and so is partly reacted. On SiOCH the precursor is taken up by reacting (O–H* + Ru(EtCp)(dmpd) → O–Ru(EtCp)* + Hdmpd), at about 10^-7 s⁻¹. On SiOCH that reaction may have an easier way than the one that is given, so the rate may be too low. Its calculated uptake is at least tenfold faster on Ru(0001) by all 3 methods. Its binding on Ru(0001) has these doubts. The bound molecule comes within 2.5 Å of its periodic image, so its energy includes that contact. The bound molecule has a bond far longer than in the gas (Ru–C, by 100%), so it's only loosely called whole. Its binding, and the barriers that count from it, are those of a molecule that has already opened or partly come apart. Its reaction on SiOCH has these doubts. Its saddle is very loose, or another motion's.", "r²SCAN+rVV10": 11.0, "rev-vdW-DF2": 10.9, "optB88-vdW": 7.7}, {"member": "β-Si₃N₄(0001) with 6.0 OH and 6.0 NH per nm²", "note": "By r²SCAN+rVV10, on Ru(0001) the precursor binds by 3.2 eV and stays, and is assumed to be taken up at every collision, which is an upper limit, as any barrier on its way in is left out. On Ru(0001) its bound state already has a bond far longer than in the gas, and so is partly reacted. On hydroxylated Si₃N₄ the precursor is taken up by reacting (O–H* + Ru(EtCp)(dmpd) → O–Ru(EtCp)* + Hdmpd), at about 10^-6 s⁻¹. On hydroxylated Si₃N₄ that reaction may have an easier way than the one that is given, so the rate may be too low. Its calculated uptake is at least tenfold faster on Ru(0001) by all 3 methods. Its binding on Ru(0001) has these doubts. The bound molecule comes within 2.5 Å of its periodic image, so its energy includes that contact. The bound molecule has a bond far longer than in the gas (Ru–C, by 100%), so it's only loosely called whole. Its binding, and the barriers that count from it, are those of a molecule that has already opened or partly come apart. Its reaction on hydroxylated Si₃N₄ has these doubts. Its rate has the by-product leave before the product takes its settled form. If the two go together, the reaction may last more readily than its rate says, by up to 1.7 decades in r²SCAN+rVV10 at 250 °C.", "r²SCAN+rVV10": 10.4, "rev-vdW-DF2": 10.0, "optB88-vdW": 7.5}], "agreement": {"margin": 1.0, "all methods": {"on_each_member's_sign": {"agree": 8, "disagree": 0, "too_close_to_tell": 1}, "on_each_pair's_order": {"agree": 24, "disagree": 0, "too_close_to_tell": 12}}, "rev-vdW-DF2 against r²SCAN+rVV10": {"on_each_member's_sign": {"agree": 9, "disagree": 0}, "on_each_pair's_order": {"agree": 24, "disagree": 0, "too_close_to_tell": 12}, "mean_difference": 0.867, "mean_absolute_difference_as_percent_of_the_mean_size": 10.2, "mean_absolute_difference_in_changes_between_members_as_percent_of_their_mean_size": 14.8}, "optB88-vdW against r²SCAN+rVV10": {"on_each_member's_sign": {"agree": 8, "disagree": 0, "too_close_to_tell": 1}, "on_each_pair's_order": {"agree": 28, "disagree": 0, "too_close_to_tell": 8}, "mean_difference": -2.5, "mean_absolute_difference_as_percent_of_the_mean_size": 26.1, "mean_absolute_difference_in_changes_between_members_as_percent_of_their_mean_size": 13.1}}}, {"quantity": "the precursor's binding energy on the first clean surface less that on the second, in eV, which is negative where the first binds it more strongly", "methods_and_checks": ["Plane-wave PAW DFT, on periodic slabs. Learned potentials quenched any glass and proposed the poses and paths, and r²SCAN+rVV10 refined the lowest, so it gives the structures, bond lengths and charges. The other functionals' energies are single points on those structures, with hybrids only where the slab has a gap. A lower pose or path may exist, and only a few sorts of first reaction were searched. This method's transition states missed our check against measurements: r²SCAN+rVV10 put 18 of 19, mostly of small molecules on silicon and metals, lower against the gas than experiments do, and was off by 0.38 eV on average (76% of their mean size, or 3.7 decades in a rate at 250 °C), and rev-vdW-DF2 by 0.30 eV (59%). A second check judged r²SCAN+rVV10's mean errors by pass marks that we fixed beforehand. Its measurements are mostly of small molecules, and its desorptions mostly of weakly bound ones, near 200 K. The 55 free-energy barriers to desorption from metals were 22% off, mostly too high, which passes, but is no better than guessing one value for all (rev-vdW-DF2 was 30% off, mostly too low, and misses). Without Au and Ag r²SCAN+rVV10's error is 32%, which would miss. The 31 on bare oxides and graphite were 18% off, which passes (rev-vdW-DF2 was 29% off, and misses). The 20 prefactors of desorption were 1.5 decades off, mostly too high, which only just passes, but is no better than guessing one value for all. The 16 free-energy barriers to a first reaction on metals were 26% off, mostly too low, which misses (rev-vdW-DF2 was 26% off, mostly too low, and misses). The 14 free-energy barriers to a layer's decomposition on metals were 51% off, mostly too high, which misses, and is no better than guessing one value for all (rev-vdW-DF2 was 50% off, and misses). The worst was four times too high, in a perfect layer that left its fragments no free site, and 3 more layers gave no value. The 10 chances that a precursor reacts at a collision were 4.2 decades off, too high in 8, which misses, and is no better than guessing one value for all (rev-vdW-DF2 was 4.0 decades off, too high in 8, and misses). About half of those references are our estimates from the dose that saturates a face, whereas the calculation is for its best site. The 12 chances that H₂ or CH₄ reacts at a collision with a metal were 1.6 decades off, too high in 12, which passes (rev-vdW-DF2 was 1.0 decades off, too high in 10, and passes). The 43 full layers' densities were 27% off, which misses. On metals the outcome was right for 42 of 43 molecules that react on heating, and 18 of 27 that leave whole, which misses. Another 5 of its slowest cases hadn't ended. No rate was checked for a precursor of Mo, Ru or Hf, on a native oxide, or for any precursor on a layer. These are calculated steps on ideal slabs, and no forecast of whether or where a film grows, even where the methods agree. A rule that we built on such steps called 22 of 50 published cases of selective deposition rightly (44%), where always saying “no selectivity” gets 25."], "members": [{"member": "AlN(0001), with NH₂ on three in four of the top Al atoms and NH₃ on the rest", "note": "Its binding on Ru(0001) has these doubts. The bound molecule comes within 2.5 Å of its periodic image, so its energy includes that contact. The bound molecule has a bond far longer than in the gas (Ru–C, by 100%), so it's only loosely called whole. Its binding, and the barriers that count from it, are those of a molecule that has already opened or partly come apart. Its binding on AlN has these doubts. The bound molecule comes within 2.6 Å of its periodic image, so its energy includes that contact.", "r²SCAN+rVV10": -2.43, "rev-vdW-DF2": -2.02, "optB88-vdW": -1.54}, {"member": "amorphous Al₂O₃ with 7.2 OH per nm²", "note": "Its binding on Ru(0001) has these doubts. The bound molecule comes within 2.5 Å of its periodic image, so its energy includes that contact. The bound molecule has a bond far longer than in the gas (Ru–C, by 100%), so it's only loosely called whole. Its binding, and the barriers that count from it, are those of a molecule that has already opened or partly come apart.", "r²SCAN+rVV10": -1.99, "rev-vdW-DF2": -1.61, "optB88-vdW": -1.09}, {"member": "amorphous HfO₂ with 6.7 OH per nm²", "note": "Its binding on Ru(0001) has these doubts. The bound molecule comes within 2.5 Å of its periodic image, so its energy includes that contact. The bound molecule has a bond far longer than in the gas (Ru–C, by 100%), so it's only loosely called whole. Its binding, and the barriers that count from it, are those of a molecule that has already opened or partly come apart.", "r²SCAN+rVV10": -1.81, "rev-vdW-DF2": -1.56, "optB88-vdW": -1.03}, {"member": "amorphous SiO₂ with 4.1 OH per nm²", "note": "Its binding on Ru(0001) has these doubts. The bound molecule comes within 2.5 Å of its periodic image, so its energy includes that contact. The bound molecule has a bond far longer than in the gas (Ru–C, by 100%), so it's only loosely called whole. Its binding, and the barriers that count from it, are those of a molecule that has already opened or partly come apart.", "r²SCAN+rVV10": -1.99, "rev-vdW-DF2": -1.58, "optB88-vdW": -1.08}, {"member": "amorphous Ta₂O₅ with 4.7 OH per nm²", "note": "Its binding on Ru(0001) has these doubts. The bound molecule comes within 2.5 Å of its periodic image, so its energy includes that contact. The bound molecule has a bond far longer than in the gas (Ru–C, by 100%), so it's only loosely called whole. Its binding, and the barriers that count from it, are those of a molecule that has already opened or partly come apart.", "r²SCAN+rVV10": -1.76, "rev-vdW-DF2": -1.48, "optB88-vdW": -0.92}, {"member": "amorphous TiO₂ with 4.1 OH per nm²", "note": "Its binding on Ru(0001) has these doubts. The bound molecule comes within 2.5 Å of its periodic image, so its energy includes that contact. The bound molecule has a bond far longer than in the gas (Ru–C, by 100%), so it's only loosely called whole. Its binding, and the barriers that count from it, are those of a molecule that has already opened or partly come apart.", "r²SCAN+rVV10": -1.82, "rev-vdW-DF2": -1.44, "optB88-vdW": -0.85}, {"member": "hydroxylated monoclinic ZrO₂(-111), with 4.5 bridging OH per nm²", "note": "Its binding on Ru(0001) has these doubts. The bound molecule comes within 2.5 Å of its periodic image, so its energy includes that contact. The bound molecule has a bond far longer than in the gas (Ru–C, by 100%), so it's only loosely called whole. Its binding, and the barriers that count from it, are those of a molecule that has already opened or partly come apart.", "r²SCAN+rVV10": -2.19, "rev-vdW-DF2": -1.86, "optB88-vdW": -1.4}, {"member": "methylated amorphous SiO₂ (a model of SiOCH), with 2.8 Si–CH₃ and 1.4 OH per nm²", "note": "Its binding on Ru(0001) has these doubts. The bound molecule comes within 2.5 Å of its periodic image, so its energy includes that contact. The bound molecule has a bond far longer than in the gas (Ru–C, by 100%), so it's only loosely called whole. Its binding, and the barriers that count from it, are those of a molecule that has already opened or partly come apart.", "r²SCAN+rVV10": -2.27, "rev-vdW-DF2": -1.88, "optB88-vdW": -1.33}, {"member": "β-Si₃N₄(0001) with 6.0 OH and 6.0 NH per nm²", "note": "Its binding on Ru(0001) has these doubts. The bound molecule comes within 2.5 Å of its periodic image, so its energy includes that contact. The bound molecule has a bond far longer than in the gas (Ru–C, by 100%), so it's only loosely called whole. Its binding, and the barriers that count from it, are those of a molecule that has already opened or partly come apart.", "r²SCAN+rVV10": -2.22, "rev-vdW-DF2": -1.83, "optB88-vdW": -1.38}], "agreement": {"margin": 0.05, "all methods": {"on_each_member's_sign": {"agree": 9, "disagree": 0}, "on_each_pair's_order": {"agree": 27, "disagree": 2, "too_close_to_tell": 7}}, "rev-vdW-DF2 against r²SCAN+rVV10": {"on_each_member's_sign": {"agree": 9, "disagree": 0}, "on_each_pair's_order": {"agree": 27, "disagree": 0, "too_close_to_tell": 9}, "mean_difference": 0.358, "mean_absolute_difference_as_percent_of_the_mean_size": 17.4, "mean_absolute_difference_in_changes_between_members_as_percent_of_their_mean_size": 22.9}, "optB88-vdW against r²SCAN+rVV10": {"on_each_member's_sign": {"agree": 9, "disagree": 0}, "on_each_pair's_order": {"agree": 28, "disagree": 2, "too_close_to_tell": 6}, "mean_difference": 0.873, "mean_absolute_difference_as_percent_of_the_mean_size": 42.5, "mean_absolute_difference_in_changes_between_members_as_percent_of_their_mean_size": 27.9}}}]}